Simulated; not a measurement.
{"material": "amorphous SiO₂/largely crystalline HfO₂ with an oxide layer of 50% Ga and 50% Ta", "family": "dipole layers between amorphous silica and largely crystalline hafnia", "design": {"dopant": "Ta", "codopant": "Ga", "share": 50}, "added_cations_1e14_per_cm2": {"Ga": 3.63, "Ta": 3.63}, "method": "Learned potentials made this structure. NEP89 quenched the two films, and PET-MAD relaxed them, and then, with every mass set to 25 u, melted the middle of the stack at 5000 K, held it at 3200 K for 4.5 ps, cooled it to 1400 K in 9 ps and then to 100 K, and relaxed it. r²SCAN at 500 eV (PAW, Γ point, dipole correction) then relaxed it for up to 12 steps, towards 0.12 eV/Å. Atoms tagged 0 stayed where the potentials put them, and those tagged 2 moved as one body. The undoped stacks' and crystalline oxides' values were calculated beforehand in the DFT code, with the same PAW files. A threshold shift is the vacuum step of a blank, which is the same stack with a layer of HfO₂, less this stack's.", "check_against_measurements": "This method missed its check: for six elements, differences between mean shifts were 0.32 V off, where 0.25 was allowed and predicting no change gives 0.44. That supports a large change's direction, and not its size. The other quantities are unchecked. No measured shift was compared for Ga.", "limits": "There is no silicon channel, gate metal or fixed charge, and the layer was put at the interface by hand. The potentials have no explicit long-range electrostatics. PET-MAD's energies favour large dipoles more than r²SCAN's do, so it probably exaggerates differences between layers. The slab's free faces can set its gap. The melt's height is fixed by an assumed volume for each oxide, which the added thickness mostly repeats.", "note": "This is one small glass. Its step scatters from glass to glass by 0.6 to 1.2 V, depending on the layer, so only the mean of many is a prediction. A state's shares are as the DFT code divides it among the atoms, and another division would give other shares.", "zero_of_the_shifts": "The blank only adds HfO₂ to HfO₂, which should shift nothing, yet its vacuum step lies 0.26 ± 0.05 V from that of the stack with no layer, for an unknown cause. So the zero of these shifts is unsure by about that much, and those from the blank were mostly more negative than the measured ones.", "threshold_shift_of_all_cells_V": {"mean": 0.022, "standard_error": 0.058, "cells": 127, "mean_from_the_stack_with_no_layer": 0.29}, "r2SCAN": {"vacuum_step_hafnia_less_silica_eV": -1.333, "slab_gap_eV": 4.027, "highest_filled_state_shares": {"O": 0.95, "Si": 0.0, "Hf": 0.05, "Ta": 0.0, "Ga": 0.0}, "lowest_empty_state_shares": {"O": 0.37, "Si": 0.02, "Hf": 0.06, "Ta": 0.52, "Ga": 0.02}, "threshold_shift_V": -0.037, "largest_force_left_eV_per_angstrom": 0.115, "dopants": {"Ga": {"effective_coordination_number": 3.95, "oxygen_bond_angstrom": 1.853, "share_of_its_oxygens_on_Si": 0.38, "share_of_its_oxygens_on_Hf": 0.31}, "Ta": {"effective_coordination_number": 4.83, "oxygen_bond_angstrom": 1.936, "share_of_its_oxygens_on_Si": 0.4, "share_of_its_oxygens_on_Hf": 0.5}}, "Si_O_Si_bridges": 40, "oxygens_on_one_Si": 16, "O_O_bonds": 0}, "structure_from_the_learned_potentials": {"cell_angstrom": [10.5, 10.5, 29.0], "elements": "O O Si O O O O Si Si O O Si O O O Si O O Si Si Si O O Si O O O Si O O Si Si O O O O O Si Si O O O Si Si O O Si O O Si O O O O O O O O O Si O Si Si O O O O Si Si O O Si Hf O O O Hf Hf O O O Hf O Hf O Hf Hf O O Hf Hf O O O O Hf O O O O Hf Hf O Hf Hf O O O O O O O O O Hf Hf Hf Hf O O O O O Hf O O Hf O O O O Hf O O O Hf Hf O O O Hf O O O O Ta O O O O Ta O O Ga Ta O Ga Ga O O Ga O O O Ta O O O", "tags": "100010111010110001101101111100110011101101010001000101011110010100001000112212121111212222222122211212122112112211121222122111111112122211221221111111111111111111111111", "positions_angstrom": [[9.978, 1.249, 11.327], [0.514, 7.755, 7.959], [7.578, 5.099, 5.998], [5.448, 2.96, 7.352], [0.163, 9.655, 15.353], [6.96, 9.418, 5.78], [7.973, 8.961, 9.722], [0.492, 2.135, 12.269], [2.757, 0.475, 9.434], [1.35, 4.02, 5.413], [1.07, 8.931, 13.268], [0.034, 3.964, 6.398], [1.329, 1.194, 9.647], [4.727, 8.586, 12.351], [3.249, 5.728, 5.644], [6.077, 6.374, 8.251], [7.47, 6.648, 5.424], [9.787, 6.737, 9.682], [10.379, 0.525, 9.928], [3.808, 7.034, 6.408], [6.449, 0.946, 12.524], [7.645, 1.959, 13.003], [5.039, 7.69, 5.579], [6.754, 9.289, 14.898], [10.457, 9.408, 10.137], [10.253, 2.331, 13.713], [6.715, 0.463, 10.952], [5.151, 4.89, 10.643], [6.71, 7.757, 7.684], [0.316, 5.029, 7.589], [6.692, 10.008, 9.596], [4.168, 8.957, 10.887], [4.504, 6.445, 7.782], [2.979, 3.756, 7.485], [5.541, 8.224, 14.841], [3.409, 10.395, 10.802], [0.559, 3.699, 11.75], [4.164, 3.02, 8.309], [9.33, 8.223, 10.252], [8.572, 1.503, 15.732], [4.05, 3.232, 5.161], [1.846, 5.856, 9.468], [5.555, 2.891, 5.746], [1.723, 9.317, 14.748], [9.461, 0.794, 8.592], [3.743, 1.508, 8.717], [9.966, 0.881, 7.062], [5.354, 9.076, 9.77], [0.534, 10.145, 6.75], [2.902, 4.169, 5.893], [2.411, 9.718, 8.489], [6.001, 6.049, 9.827], [6.595, 4.036, 5.233], [4.966, 1.514, 12.77], [0.008, 2.388, 6.785], [6.636, 10.26, 13.632], [6.105, 4.179, 11.699], [3.79, 5.529, 11.29], [3.02, 7.878, 10.531], [0.559, 6.25, 8.6], [9.084, 4.483, 5.832], [5.057, 7.429, 13.484], [1.488, 8.949, 7.403], [4.58, 3.789, 9.63], [8.576, 0.774, 6.252], [6.12, 1.372, 5.57], [6.996, 5.216, 7.533], [7.029, 0.372, 6.506], [2.509, 6.396, 10.854], [2.605, 8.134, 6.517], [6.599, 0.377, 8.131], [6.583, 7.89, 6.06], [2.836, 7.27, 19.316], [8.354, 0.488, 18.095], [6.511, 5.551, 23.831], [1.592, 0.303, 22.025], [10.104, 0.522, 16.701], [2.703, 9.05, 22.307], [5.833, 10.347, 19.089], [9.368, 3.802, 21.827], [3.351, 0.54, 17.901], [0.65, 3.743, 17.369], [3.56, 6.776, 17.548], [8.767, 3.842, 19.59], [4.068, 2.053, 23.796], [2.775, 6.139, 15.602], [0.116, 0.3, 23.412], [4.122, 0.304, 21.831], [9.317, 2.053, 23.787], [2.706, 2.053, 22.316], [7.952, 5.55, 22.303], [9.315, 5.556, 23.783], [6.512, 9.046, 23.832], [0.319, 10.374, 18.432], [1.259, 2.051, 23.839], [5.367, 0.298, 23.416], [4.119, 3.8, 21.832], [9.821, 5.198, 18.357], [1.089, 5.57, 16.642], [6.838, 3.799, 22.024], [3.76, 3.709, 19.618], [5.366, 7.298, 23.41], [1.61, 4.807, 14.237], [5.366, 3.799, 23.417], [7.954, 2.05, 22.309], [9.54, 4.032, 15.909], [5.234, 4.764, 18.926], [1.589, 3.801, 22.026], [1.023, 1.897, 16.448], [8.519, 9.079, 20.016], [9.366, 7.3, 21.82], [6.839, 0.3, 22.022], [2.787, 5.462, 20.171], [8.223, 5.694, 20.228], [6.615, 1.794, 18.235], [0.114, 3.801, 23.415], [5.603, 5.958, 17.466], [2.702, 5.553, 22.31], [1.258, 5.554, 23.833], [9.37, 0.305, 21.824], [8.882, 7.726, 17.76], [4.117, 7.298, 21.825], [6.511, 2.047, 23.836], [7.198, 9.043, 18.235], [2.808, 1.878, 20.228], [6.754, 3.81, 14.58], [9.551, 0.562, 19.73], [8.056, 1.968, 20.215], [2.768, 0.016, 14.758], [4.524, 5.017, 15.968], [7.366, 5.917, 16.467], [0.114, 7.3, 23.407], [10.275, 2.595, 18.926], [1.585, 7.301, 22.015], [4.069, 9.049, 23.782], [7.952, 9.05, 22.302], [9.282, 6.022, 16.475], [2.65, 3.4, 17.859], [6.836, 7.3, 22.014], [1.26, 9.048, 23.832], [9.512, 7.187, 19.608], [9.318, 9.052, 23.777], [4.067, 5.554, 23.787], [0.918, 7.428, 19.287], [7.522, 3.515, 18.153], [8.565, 2.834, 14.452], [6.794, 9.773, 16.424], [10.07, 6.66, 14.438], [6.385, 6.632, 13.029], [1.258, 6.349, 11.939], [4.01, 0.41, 19.621], [3.525, 2.536, 15.014], [8.262, 8.664, 14.641], [6.981, 4.951, 13.061], [9.8, 8.318, 13.642], [5.976, 7.595, 18.508], [2.986, 1.856, 16.679], [5.156, 3.379, 15.405], [1.955, 1.576, 12.459], [8.861, 4.652, 13.254], [3.35, 1.328, 13.566], [3.168, 9.17, 20.072], [5.416, 2.175, 16.752], [5.152, 2.144, 19.585], [0.345, 5.087, 13.007], [2.178, 8.03, 15.553], [9.182, 8.015, 11.913], [3.76, 6.593, 13.875]]}, "structure_after_r2SCAN": {"cell_angstrom": [10.5, 10.5, 29.0], "elements": "O O Si O O O O Si Si O O Si O O O Si O O Si Si Si O O Si O O O Si O O Si Si O O O O O Si Si O O O Si Si O O Si O O Si O O O O O O O O O Si O Si Si O O O O Si Si O O Si Hf O O O Hf Hf O O O Hf O Hf O Hf Hf O O Hf Hf O O O O Hf O O O O Hf Hf O Hf Hf O O O O O O O O O Hf Hf Hf Hf O O O O O Hf O O Hf O O O O Hf O O O Hf Hf O O O Hf O O O O Ta O O O O Ta O O Ga Ta O Ga Ga O O Ga O O O Ta O O O", "tags": "100010111010110001101101111100110011101101010001000101011110010100001000112212121111212222222122211212122112112211121222122111111112122211221221111111111111111111111111", "positions_angstrom": [[10.02, 1.34, 11.278], [0.514, 7.755, 7.959], [7.578, 5.099, 5.998], [5.448, 2.96, 7.352], [0.315, 9.811, 15.039], [6.96, 9.418, 5.78], [7.997, 8.949, 9.647], [0.6, 2.328, 12.03], [2.748, 0.486, 9.414], [1.35, 4.02, 5.413], [1.191, 8.961, 13.016], [0.034, 3.964, 6.398], [1.326, 1.219, 9.584], [4.831, 8.813, 12.323], [3.249, 5.728, 5.644], [6.077, 6.374, 8.251], [7.47, 6.648, 5.424], [9.79, 6.736, 9.671], [10.39, 0.547, 9.908], [3.808, 7.034, 6.408], [6.567, 1.054, 12.397], [7.786, 2.064, 12.845], [5.039, 7.69, 5.579], [6.882, 9.452, 14.802], [10.472, 9.434, 10.116], [10.422, 2.808, 13.466], [6.851, 0.499, 10.871], [5.145, 4.9, 10.626], [6.71, 7.757, 7.684], [0.316, 5.029, 7.589], [6.737, 10.014, 9.558], [4.208, 9.026, 10.862], [4.504, 6.445, 7.782], [2.979, 3.756, 7.485], [5.722, 8.316, 14.77], [3.396, 10.429, 10.788], [0.716, 3.844, 11.409], [4.164, 3.02, 8.309], [9.348, 8.239, 10.207], [8.755, 1.62, 15.467], [4.05, 3.232, 5.161], [1.889, 5.92, 9.417], [5.555, 2.891, 5.746], [1.878, 9.411, 14.453], [9.461, 0.794, 8.592], [3.743, 1.508, 8.717], [9.966, 0.881, 7.062], [5.378, 9.13, 9.738], [0.534, 10.145, 6.75], [2.902, 4.169, 5.893], [2.411, 9.718, 8.489], [5.99, 6.069, 9.824], [6.595, 4.036, 5.233], [5.098, 1.668, 12.569], [0.008, 2.388, 6.785], [6.712, 10.411, 13.544], [6.122, 4.246, 11.693], [3.764, 5.48, 11.262], [3.123, 7.882, 10.552], [0.559, 6.25, 8.6], [9.084, 4.483, 5.832], [5.187, 7.61, 13.378], [1.488, 8.949, 7.403], [4.612, 3.776, 9.622], [8.576, 0.774, 6.252], [6.12, 1.372, 5.57], [6.996, 5.216, 7.533], [7.029, 0.372, 6.506], [2.54, 6.418, 10.824], [2.605, 8.134, 6.517], [6.599, 0.377, 8.131], [6.583, 7.89, 6.06], [3.005, 7.426, 19.043], [8.578, 0.588, 17.821], [6.714, 5.697, 23.531], [1.795, 0.449, 21.725], [10.282, 0.629, 16.446], [2.906, 9.196, 22.007], [6.019, 10.475, 18.877], [9.572, 3.947, 21.526], [3.535, 0.66, 17.613], [0.807, 3.878, 17.115], [3.716, 6.943, 17.268], [8.864, 3.958, 19.284], [4.272, 2.199, 23.495], [2.878, 6.271, 15.383], [0.32, 0.445, 23.112], [4.325, 0.449, 21.531], [9.52, 2.198, 23.486], [2.909, 2.198, 22.016], [8.156, 5.696, 22.003], [9.519, 5.701, 23.482], [6.716, 9.192, 23.531], [0.533, 10.509, 18.158], [1.463, 2.197, 23.539], [5.571, 0.443, 23.116], [4.322, 3.946, 21.532], [9.972, 5.312, 18.12], [1.218, 5.725, 16.461], [7.041, 3.944, 21.724], [3.985, 3.865, 19.305], [5.569, 7.443, 23.109], [1.76, 4.882, 14.1], [5.57, 3.944, 23.117], [8.158, 2.195, 22.009], [9.684, 4.172, 15.683], [5.46, 4.892, 18.568], [1.792, 3.946, 21.726], [1.174, 2.027, 16.189], [8.688, 9.2, 19.765], [9.57, 7.445, 21.52], [7.042, 0.445, 21.722], [3.006, 5.607, 19.868], [8.365, 5.821, 19.934], [6.775, 1.836, 17.833], [0.317, 3.946, 23.114], [5.746, 6.145, 17.148], [2.906, 5.698, 22.009], [1.462, 5.699, 23.533], [9.574, 0.45, 21.524], [9.034, 7.86, 17.516], [4.32, 7.444, 21.525], [6.715, 2.193, 23.535], [7.364, 9.162, 18.059], [3.017, 2.042, 19.932], [6.886, 3.969, 14.414], [9.77, 0.742, 19.448], [8.231, 2.084, 19.927], [2.948, 0.081, 14.445], [4.644, 5.16, 15.689], [7.518, 6.064, 16.199], [0.317, 7.446, 23.106], [10.442, 2.733, 18.681], [1.789, 7.447, 21.714], [4.272, 9.194, 23.482], [8.156, 9.195, 22.001], [9.436, 6.171, 16.256], [2.831, 3.548, 17.576], [7.04, 7.446, 21.714], [1.464, 9.193, 23.531], [9.689, 7.301, 19.348], [9.521, 9.197, 23.477], [4.27, 5.699, 23.487], [1.088, 7.546, 19.014], [7.724, 3.528, 17.783], [8.646, 3.018, 14.268], [6.861, 10.028, 16.298], [10.193, 6.763, 14.289], [6.481, 6.822, 12.836], [1.279, 6.391, 11.882], [4.19, 0.56, 19.337], [3.603, 2.678, 14.736], [8.398, 8.838, 14.571], [7.078, 5.152, 12.904], [9.914, 8.428, 13.525], [6.128, 7.727, 18.279], [3.146, 1.994, 16.421], [5.229, 3.519, 15.117], [2.019, 1.696, 12.281], [8.919, 4.832, 13.039], [3.465, 1.45, 13.311], [3.325, 9.325, 19.787], [5.512, 2.273, 16.415], [5.339, 2.282, 19.196], [0.426, 5.041, 12.894], [2.251, 8.158, 15.346], [9.187, 8.071, 11.852], [3.867, 6.786, 13.689]]}, "run_times": ["melt and quench of 2 cells with the learned potential PET-MAD, 64 runs (168 atoms): 1,980 to 5,431 s each on 4 vCPUs (AMD EPYC, Intel Xeon).", "r²SCAN relaxation, 128 runs (168 atoms): 87 to 1,129 s each on 16 vCPUs (AMD EPYC, Intel Xeon).", "HSE06 single point, 4 runs (168 atoms): 411 to 964 s each on 16 vCPUs (AMD EPYC, Intel Xeon)."]}